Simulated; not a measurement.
{"formula": "Zn3TeS2", "space_group": "Cc", "property": "point defect", "of": {"defect": "S on Zn's site", "site": ["Zn", "4a", 0.0448, 0.3992, 0.0326]}, "method": {"name": "r²SCAN supercell at one k-point, searched from several starting structures in PBEsol, corrected for its size, and set against HSE06's band edges", "program": "VASP 6.6.1, with our DFT code for the band edges and the permittivity, and pydefect 0.10.1 for the correction", "known_error": "This sort of defect wasn't checked systematically, but donors' levels deeper than 0.1 eV were 0.4 eV from measured ones on average, and anion vacancies' 0.6 eV, and localised holes were up to 0.8 eV too deep; formation energies were 0.5 eV off for Schottky and Frenkel pairs, nearly all in halides, and a like calculation of neutral oxygen vacancies was 0.8 eV off."}, "notes": ["The remaining notes are on the crystal's structure and ground state.", "The gap in r²SCAN is typically 20 to 30% too narrow, by our tests."], "caution": "Some of these results are doubtful; see the notes after them.", "values": {"host_band_gap_eV": 2.58, "stable_charges": [1, 0, -1, -2], "transition_levels": [{"charges": "+1/0", "above_valence_band_eV": 0.54, "below_conduction_band_eV": 2.04}, {"charges": "0/-1", "above_valence_band_eV": null, "below_conduction_band_eV": null}, {"charges": "-1/-2", "above_valence_band_eV": 1.66, "below_conduction_band_eV": 0.91, "kind": "hole localised at the defect"}], "formation_energy_with_fermi_level_at_valence_band_top_eV": {"+2": 2.74, "+1": 2.67, "0": 3.21, "-1": 4.44, "-2": 6.1}, "formation_energy_with_fermi_level_in_mid_gap_eV": 3.15, "growth_for_these_energies": {"favours_the_defect": "most", "chemical_potentials_from_elements_at_0_K_eV": {"S": -0.83, "Zn": -1.14}, "in_equilibrium_with": ["the phases into which the crystal would decompose, in its place", "elemental Te", "solid ZnS from the Materials Project", "solid ZnTe from the Materials Project"]}, "opposite_growth": {"chemical_potentials_from_elements_at_0_K_eV": {"S": -1.96, "Zn": 0.0}, "in_equilibrium_with": ["the phases into which the crystal would decompose, in its place", "elemental Zn", "solid ZnS from the Materials Project"], "adds_to_formation_energy_eV": 2.27}, "unpaired_electrons": {"+1": 1, "0": 0, "-1": 1, "-2": 0}, "capture_of_a_carrier": {"charge_before": -1, "captures": "electron", "zero_phonon_line_eV": 0.91, "relaxation_energy_eV": 0.31, "mean_phonon_energy_meV": 26, "huang_rhys_factor": 12.2, "classical_barrier_to_nonradiative_capture_eV": 0.29, "emission_peak_if_radiative_eV": 0.6, "emission_width_at_300_K_eV": 0.31}}, "structure": {"cell": {"a": 6.892, "b": 11.947, "c": 6.883, "beta": 109.35}, "sites": [["Zn", "4a", 0, 0.0813, 0], ["Zn", "4a", 0.0364, 0.2355, 0.5024], ["Zn", "4a", 0.0448, 0.3992, 0.0326], ["Te", "4a", 0.4021, 0.0859, 0.1348], ["S", "4a", 0.4005, 0.2568, 0.6369], ["S", "4a", 0.4021, 0.4171, 0.1359]], "relaxed_in": "r²SCAN", "starting_structure": "a calculated one from the Alexandria database"}, "ground_state": {"method": "r²SCAN", "program": "our DFT code", "energy_above_hull_meV_per_atom": 42, "magnetic_order": "none"}, "notes_on_the_results": {"notes": ["Charges from +4 to −2 were calculated, in a supercell of 48 atoms whose images lie 10.5 Å apart. There, at one mean-value k-point, away from Γ, VASP relaxed 31 defect structures with PBEsol, and then, with r²SCAN, the best at each charge that the defect held. A relaxation stops, often at its first step in the second functional, once it is predicted to gain under 4 meV more in the first or 8 meV in the second, and that gain is counted. One that runs out of steps may have up to 50 meV left. The size correction (after Kumagai and Oba) uses a static permittivity of 9.6 to 9.7 by axis. Of three sites it is on the one that is lowest at a charge of +4, by 0.49 and 0.55 eV in PBEsol. Its other charges were started only there, and on another site its levels may differ.", "Aligned by the mean electrostatic potential, HSE06's valence-band top lies 0.33 eV below r²SCAN's, and its conduction-band bottom 0.20 eV above r²SCAN's, whose gap is 2.05 eV with the supercell's settings. These values leave out spin–orbit coupling, which narrows the ground state's gap by 0.10 eV. Unless it is said below, a deep level stays put while those edges move, so its depth changes by that edge's shift.", "The level (0/−1) isn't settled, since if the localised hole comes out too deep, it comes out too near the valence band. The crossing (0/−2) doesn't depend on that, and lies 1.45 eV above the valence-band top. At the level (−1/−2) the hole is localised on and around one S (one with 1 Zn neighbour). Its energy is taken from the orbital that it empties, in the distorted cell with that orbital filled, since r²SCAN would spread it out, and moves with the valence-band top from r²SCAN to HSE06.", "At a charge of +1, with one unpaired electron and 81% of the atoms' spin on one Te and one S, it has 1 S at 2.16 Å and 1 Te at 2.56 Å, where Zn had 2 S at 2.34 Å and 2 Te at 2.59 to 2.63 Å (of which 1 Te is now 3.15 Å away and 1 S is now 2.70 Å away), and lies 0.6 Å off the site. At a charge of 0, it has 2 Te at 2.49 Å and 1 S at 2.66 Å, where Zn had 2 S at 2.34 Å and 2 Te at 2.59 to 2.63 Å (of which 1 S is now 3.32 Å away), and lies 1.0 Å off the site. At a charge of −2, it has 1 S at 2.06 Å and 1 Zn at 2.26 Å, where Zn had 2 S at 2.34 Å and 2 Te at 2.59 to 2.63 Å (of which 2 Te are now 3.37 to 3.62 Å away and 1 S is now 3.12 Å away), and lies 1.6 Å off the site, and one S atom has moved 1.0 Å away from the defect's site. At a charge of −1 the defect has the localised hole. 36% of its orbital is on one S, with 27% on one Te and 7% on another S nearby. The first S's bond to Zn, of 2.26 Å, lengthens by 0.07 Å.", "At a charge of +2 it or the atoms near it can rearrange, but the best such structure that was found misses being stable by 0.08 eV where it comes nearest: it has 2 S at 2.33 to 2.65 Å and 2 Te at 2.61 Å, where Zn had 2 S at 2.34 Å and 2 Te at 2.59 to 2.63 Å.", "These energies put the crystal 42 meV per atom above its competing phases of other formulas, so it is taken as level with them, which narrows the chemical potentials' range or fixes them.", "At a charge of −1 the defect can capture an electron from the conduction-band bottom, which frees 0.91 eV. The atoms then move, by 2.8 amu^½ Å in mass-weighted distance, and give 0.31 eV to phonons, so the emission peaks at 0.60 eV. Of that relaxation, 0.08 eV is the correction for the cell's size, mostly for the ions' polarisation beyond it. The motion and its forces are only those within the cell. By the forces that set off that motion, the phonons' mean energy is 26 meV, and so the Huang–Rhys factor is 12. That makes the band 0.21 eV wide at half its height in the cold, and 0.31 eV at 300 K. The two states' parabolas cross 0.29 eV up, which is the classical barrier to capture without light. Any error in HSE06's gap passes into these energies. Stiff modes rule the phonons' mean energy, so the Huang–Rhys factor is a lower bound. In our tests in GaN, this method's emission peaks were 0.15 to 0.9 eV too low.", "These numbers aren't settled, and are only for information. Counted from the valence-band top, the runs put the level (0/−1) at 1.23 eV.", "The charge −1 is stable by only 0.22 eV, which is within this method's error, so it may not be stable at all. Only the nearest neighbours are listed, so longer bonds may be left out. HSE06 often makes so wide a gap too narrow, by a few tenths of an eV or, in the widest, by over 2 eV, so levels may lie further from one edge or both than is given, and one just inside the true gap may be missed. The edges' error also passes into the formation energies of charged states, and of those with a shallow or localised carrier."]}, "run_times": {"this_property": ["Our DFT code, r²SCAN single point (12 atoms, 36 k-points): 11 s on 4 vCPUs (Intel Xeon 6975P-C).", "Our DFT code, HSE06 single point (12 atoms, 36 k-points): 83 s on 16 vCPUs (Intel Xeon).", "Our DFT code, r²SCAN single point with band energies (12 atoms, 80 k-points, bands at 4 k-points): 13 s on 4 vCPUs (Intel Xeon 6975P-C).", "Our DFT code, r²SCAN DFPT Γ-point phonons, permittivity and Born charges with their ground state (12 atoms, 4×4×4 k-mesh, further k-points of its own for the field's response): 1.8 min on 16 vCPUs (AMD EPYC).", "pydefect, finite-size charge corrections, 35 runs: 1 to 3 s each on 4 vCPUs, summing to 70 s.", "Its runs, timed or not, include those on the perfect crystal, and any on an element, but not those behind its hull of competing phases."]}}